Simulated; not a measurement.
{"formula": "V6WRu5", "space_group": "Cmmm", "property": "orbital make-up of the electronic states", "method": {"name": "r²SCAN, with Löwdin's projections of the states", "program": "our DFT code", "known_error": "In our tests on 61 crystals, our DFT code and VASP agreed within 0.05 eV on a centre and 1 point on a share nine times in ten, but another choice of orbitals often changes a share by 10 to 60% of itself, and typically moves a centre by 0.1 eV, or by 0.3 for an early metal's d and 0.7 for a metal's p."}, "notes": ["Our DFT code projects the states on free atoms' orbitals, made orthogonal by Löwdin's method, and our own script averages over energy, so counts and shares are approximate.", "A shell's centre is the mean energy of the middle 80% of its filled states, over all its element's atoms, and its marks are the means around their 10% and 90% points. Its count includes its share of the bonds, so a formally empty shell has one too.", "Energies are from the Fermi level, and states are counted down to −12 eV, or −17 for V 3d and W 5d. A shell may have gaps between its marks, so its centre is a mean and needn't be a level. Weight in a distant band can pull a mark far out, and the centre too.", "Densities of states are of both spins, and are converged to about 5%, except beside narrow peaks and in dips. Those at the Fermi level are averaged over about 0.1 eV, so beside a steep edge they take in its tail.", "The rest of the states lies in shells that aren't named, such as most elements' outer s, or in no orbital, as between the atoms. Most metals' empty p shells aren't projected on, so their neighbours' counts and shares take in part of that weight.", "These states are calculated without spin–orbit coupling, which would split W 5d.", "The remaining notes are on the crystal's structure and ground state.", "r²SCAN can give a metal moments that are too large, or that the real one lacks, and can choose the wrong order."], "structure": {"cell": {"a": 4.245, "b": 12.766, "c": 6.008}, "sites": [["V", "4k", 0, 0, 0.2494], ["V", "8n", 0, 0.3349, 0.2494], ["W", "2b", 0.5, 0, 0], ["Ru", "2c", 0.5, 0, 0.5], ["Ru", "4i", 0, 0.1696, 0], ["Ru", "4j", 0, 0.1677, 0.5]], "relaxed_in": "r²SCAN", "starting_structure": "a calculated one from the Alexandria database"}, "values": {"filled_shells": {"V 3d": {"electrons_per_atom": 3.8, "centre_eV": -2.66, "lower_mark_eV": -4.9, "upper_mark_eV": -0.4}, "W 5d": {"electrons_per_atom": 5.1, "centre_eV": -2.85, "lower_mark_eV": -5.0, "upper_mark_eV": -1.2}, "Ru 4d": {"electrons_per_atom": 7.3, "centre_eV": -3.53, "lower_mark_eV": -5.1, "upper_mark_eV": -1.7}}, "states_at_the_fermi_level_per_eV_per_atom": 0.9, "mean_states_per_eV_per_atom_in_ranges_from_the_fermi_level": {"−1.5 to 0 eV": 0.61, "−0.3 to 0 eV": 0.83, "0 to 0.3 eV": 1.0, "0 to 1.5 eV": 1.66}, "shares_at_the_fermi_level_percent": {"V 3d": 69, "Ru 4d": 23, "W 5d": 2, "the rest": 6}, "states_at_the_fermi_level_per_eV_per_atom_of_its_element": {"V 3d": 1.24, "W 5d": 0.19, "Ru 4d": 0.51}}, "ground_state": {"method": "r²SCAN", "program": "our DFT code", "energy_above_hull_meV_per_atom": 20, "magnetic_order": "ferromagnetic"}, "notes_on_the_results": {"notes": ["Within 1.5 eV of the Fermi level the density of states, per eV and atom and averaged over about 0.1 eV, is highest (2.28) at +0.80 eV. Within 1.5 eV of the Fermi level it is lowest (0.32) at −0.65 eV."]}, "run_times": {"this_property": ["Our DFT code, r²SCAN single point with density of states (12 atoms, 486 k-points, 2,816-point k-mesh for the density of states, spin-polarised): 1.9 min on 16 vCPUs (AMD EPYC)."]}}